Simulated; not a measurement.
{"formula": "CsKGa2H8", "space_group": "R-3", "property": "band gap", "method": {"name": "HSE06, without phonons or spin–orbit coupling, but for the values that name the coupling", "program": "dft", "known_error": "In our tests on crystals other than halides to which it gave 4 to 6 eV, HSE06 missed 14 measured band gaps by 0.4 eV on average, nearly always too narrow, and 28 edges of absorption by as much, either way."}, "notes": ["Coordinates of k are in the reciprocal axes of the conventional cell."], "structure": {"cell": {"a": 5.467, "c": 25.58}, "sites": [["Cs", "3a", 0, 0, 0], ["K", "3b", 0, 0, 0.5], ["Ga", "6c", 0, 0, 0.2475], ["H", "6c", 0, 0, 0.3097], ["H", "18f", 0.0333, 0.428, 0.4389]], "relaxed_in": "r²SCAN", "starting_structure": "a calculated one from the Alexandria database"}, "values": {"band_gap_eV": 5.98, "gap_type": "indirect", "valence_top_at": "Γ", "conduction_bottom_at": "zone-boundary point k = (0, 0.5, 1)", "least_direct_gap_eV": 6.21, "least_direct_gap_at": "zone-boundary point k = (0, 0.5, 1)", "band_gap_with_spin_orbit_eV": 5.95}, "ground_state": {"method": "r²SCAN", "program": "dft", "energy_above_hull_meV_per_atom": 14, "band_gap_eV": 5.29, "magnetic_order": "none"}, "notes_on_the_results": {"notes": ["The gap with spin–orbit coupling is HSE06's, less the 0.03 eV that the coupling takes from the gap in r²SCAN on this structure."]}, "run_times": {"this_property": ["HSE06 single point (12 atoms, 32 k-points): 4 s on 16 vCPUs (AMD EPYC).", "r²SCAN+SOC single point with band energies (12 atoms, 49 k-points, with a search for the band edges over many further k-points): 5 s on 16 vCPUs (AMD EPYC).", "Together these used 2.4 vCPU-minutes.", "Of these, the runs added for a study of the band edges with spin–orbit coupling (methods run: r²SCAN+SOC) used 80 vCPU-seconds.", "A calculation may also rest on runs that weren't added for it."]}}